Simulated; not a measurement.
{"formula": "BaZn2(PO4)2", "space_group": "P2_1/c", "property": "point defect", "of": {"defect": "O vacancy", "site": ["O", "4e", 0.4446, 0.6462, 0.6237]}, "method": {"name": "r²SCAN supercell at one k-point, searched from several starting structures in PBEsol, corrected for its size, and set against HSE06's band edges", "program": "VASP 6.6.1, with our DFT code for the band edges and the permittivity, and pydefect 0.10.1 for the correction", "known_error": "Seven anion vacancies' levels were 0.6 eV from measured ones on average; formation energies were 0.5 eV off for Schottky and Frenkel pairs, nearly all in halides, and a like calculation of neutral oxygen vacancies was 0.8 eV off."}, "notes": ["The remaining notes are on the crystal's structure and ground state.", "The gap in r²SCAN is typically 20 to 30% too narrow, by our tests."], "caution": "Some of these results are doubtful; see the notes after them.", "structure": {"cell": {"a": 8.594, "b": 9.773, "c": 9.141, "beta": 91.41}, "sites": [["Ba", "4e", 0.2466, 0.0843, 0.1041], ["Zn", "4e", 0.085, 0.6814, 0.0586], ["Zn", "4e", 0.4271, 0.0745, 0.7102], ["P", "4e", 0.0578, 0.0888, 0.742], ["P", "4e", 0.4528, 0.7029, 0.0734], ["O", "4e", 0.0058, 0.0513, 0.3076], ["O", "4e", 0.045, 0.6328, 0.6294], ["O", "4e", 0.0521, 0.1921, 0.6159], ["O", "4e", 0.226, 0.0799, 0.8042], ["O", "4e", 0.297, 0.6528, 0.0096], ["O", "4e", 0.4216, 0.1933, 0.5443], ["O", "4e", 0.4446, 0.6462, 0.6237], ["O", "4e", 0.4947, 0.1111, 0.2962]], "relaxed_in": "r²SCAN", "starting_structure": "a measured one from the Crystallography Open Database"}, "values": {"host_band_gap_eV": 6.11, "stable_charges": [2, 0], "further_charges_may_be_stable": true, "transition_levels": [{"charges": "+2/0", "above_valence_band_eV": 2.36, "below_conduction_band_eV": 3.76}], "formation_energy_with_fermi_level_at_valence_band_top_eV": {"+2": -3.52, "+1": -0.9, "0": 1.2}, "formation_energy_with_fermi_level_in_mid_gap_eV": 1.2, "growth_for_these_energies": {"favours_the_defect": "most", "chemical_potentials_from_elements_at_0_K_eV": {"O": -3.38}, "in_equilibrium_with": ["solid Zn₃P₂ from the Materials Project", "solid Ba₃(PO₄)₂ from the Materials Project"]}, "opposite_growth": {"chemical_potentials_from_elements_at_0_K_eV": {"O": -1.1}, "in_equilibrium_with": ["O₂ gas at 1000 K and 1 bar"], "adds_to_formation_energy_eV": 2.28}}, "ground_state": {"method": "r²SCAN", "program": "our DFT code", "energy_above_hull_meV_per_atom": 0, "magnetic_order": "none"}, "notes_on_the_results": {"notes": ["Charges from +2 to 0 were calculated, in a supercell of 104 atoms whose images lie 12.4 Å apart. There, at one mean-value k-point, away from Γ, VASP relaxed about 14 defect structures with PBEsol, and then, with r²SCAN, the best at each charge that the defect held. A relaxation stops, often at its first step in the second functional, once it is predicted to gain under 4 meV more in the first or 8 meV in the second, and that gain is counted. One that runs out of steps may have up to 50 meV left. The size correction (after Kumagai and Oba) uses a static permittivity of 6.7 to 7.2 by axis. Of three sites it is on the one that is lowest at a charge of +2, by 0.10 and 0.18 eV in PBEsol. Its other charges were started only there, and on another site its levels may differ. Of the eight sites that O has, only three were calculated.", "Aligned by the mean electrostatic potential, HSE06's valence-band top lies 0.90 eV below r²SCAN's, and its conduction-band bottom 0.41 eV above r²SCAN's, whose gap is 4.81 eV with the supercell's settings. Unless it is said below, a deep level stays put while those edges move, so its depth changes by that edge's shift.", "The level (+2/0) takes more than one electron at once (negative U), and there the charge +1 lies 0.26 eV higher.", "At a charge of +2, one O atom nearby moves 3.2 Å, into the empty site (so that the vacancy is then on that atom's site), and then has 1 P at 1.51 Å. At a charge of 0, its nearest P (at first 1.55 Å away) moves about 0.2 Å inwards.", "At a charge of +2 the defect can capture an electron from the conduction-band bottom, which frees 3.49 eV. Its luminescence isn't settled, since the defect has no clear centre, which the size correction needs for a change of charge with the atoms held, so these numbers are only for information. The atoms then move, and give 2.79 eV to phonons, so the emission peaks at 0.70 eV. Of that relaxation, 0.41 eV is the correction for the cell's size, mostly for the ions' polarisation beyond it. The motion and its forces are only those within the cell. By the forces that set off that motion, the phonons' mean energy is 18 meV, and so the Huang–Rhys factor is 152. That makes the band 0.53 eV wide at half its height in the cold, and 0.91 eV at 300 K. The two states' parabolas cross 0.04 eV up, which is the classical barrier to capture without light. Any error in HSE06's gap passes into these energies. This capture is at the level (+2/+1), 2.62 eV above the valence-band top and 3.49 eV below the conduction-band bottom. That isn't among the levels above, since the state at a charge of +1 misses being stable by 0.26 eV where it comes nearest. In that state, with one unpaired electron and 60% of the atoms' spin on one P and one O, its nearest P (at first 1.55 Å away) moves about 0.1 Å outwards. The atoms' path between the two charges isn't known, so the phonons' energy, the Huang–Rhys factor and the barrier can't be trusted. By these energies so much of what the capture frees goes to phonons that it would hardly give light, so its peak and width are only for information. In our tests in GaN, this method's emission peaks were 0.15 to 0.9 eV too low.", "No run was made at a negative charge, since the search stops where PBEsol shows no level of the defect's own for more electrons, so such a state isn't ruled out.", "Where this defect's charge is +2, an atom has left its site, or a carrier lies some way off, so the defect has no clear centre. The size correction's point charge is then put at whichever of several places, among the defect's parts, makes the correction largest. One point charge describes so extended a defect only roughly, so that energy and its levels are less sure.", "O₂ is taken as no richer than at 1000 K and 1 bar, and all else is at 0 K. With the Fermi level less than 1.76 eV above the valence-band top its energy is below zero, so it would form until it had pushed the Fermi level back.", "At a charge of +2 the vacancy has moved from the site that is named to a neighbouring one, which may be of another kind. Only the nearest neighbours are listed, so longer bonds may be left out. HSE06 often makes so wide a gap too narrow, by a few tenths of an eV or, in the widest, by over 2 eV, so levels may lie further from one edge or both than is given, and one just inside the true gap may be missed. The edges' error also passes into the formation energies of charged states, and of those with a shallow or localised carrier.", "At +2 the search also started with the cation that has lost its O bonded to another anion nearby. The sites were compared without such starts, which only the reported one had. Where that left a charge with several likely forms, r²SCAN relaxed each, and chose among them. A lower form that none of the starts leads to isn't ruled out."]}, "run_times": {"this_property": ["Our DFT code, r²SCAN single point (52 atoms, 16 k-points): 14 s on 16 vCPUs (AMD EPYC).", "Our DFT code, HSE06 single point (52 atoms, 8 k-points): 2.9 min on 32 vCPUs (AMD EPYC).", "Our DFT code, r²SCAN single point with band energies (52 atoms, 36 k-points, bands at 4 k-points): 22 s on 16 vCPUs (AMD EPYC).", "Our DFT code, r²SCAN DFPT Γ-point phonons, permittivity and Born charges with their ground state (52 atoms, 16 k-points, further k-points of its own for the field's response): 4.6 min on 16 vCPUs (AMD EPYC).", "pydefect, finite-size charge corrections, 18 runs: 2 to 4 s each on 4 vCPUs, summing to 50 s.", "Its runs, timed or not, include those on the perfect crystal, and any on an element, but not those behind its hull of competing phases."]}}